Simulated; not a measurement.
{"material": "amorphous Co₇₁P₂₁Mo₈", "nominal_atomic_percent": {"Co": 71.0, "Mo": 8.0, "P": 21.0}, "how_its_cells_were_made": "The learned potential PET-OMat-S 1.0 cooled 4 melts of about 100 atoms (starting temperature 1800 to 1900 K) at 20 to 21 K/ps, with its pressure corrected to DFT's, to 45% of their starting temperature, and then to 300 K in a few ps. VASP, in r²SCAN at one k-point, with collinear spin from a ferromagnetic start, then relaxed each glass's atoms and volume at 0 K. So fast a quench leaves more disorder than a real glass has, and the composition may really crystallise or unmix.", "cell": "Number 1 of 4. One cell's values scatter about the glass's.", "atoms_in_the_cell": {"Co": 71, "Mo": 8, "P": 21}, "structure": {"method": "A learned potential's quench, relaxed in r²SCAN by VASP.", "cubic_cell_side_angstrom": 10.414, "positions_angstrom": {"Co": [[7.45, 6.99, 7.43], [0.93, 8.48, 3.04], [3.55, 8.44, 3.43], [4.75, 6.18, 2.99], [10.15, 7.09, 4.64], [4.27, 9.06, 5.68], [2.89, 1.16, 10.38], [10.29, 1.9, 3.16], [5.59, 3.35, 7.82], [8.18, 6.21, 3.22], [4.04, 7.32, 7.57], [3.27, 10.07, 1.76], [10.23, 3.52, 9.87], [2.18, 6.44, 3.59], [9.49, 10.19, 1.9], [4.77, 8.23, 1.4], [2.45, 7.53, 1.43], [8.36, 8.48, 5.81], [2.58, 0.84, 6.58], [5.94, 4.77, 10.11], [10.02, 3.48, 7.25], [0.59, 1.35, 0.49], [6.45, 4.83, 4.53], [1.99, 8.16, 5.36], [4.96, 9.68, 7.99], [5.5, 1.09, 6.23], [3.17, 8.85, 9.76], [8.36, 3.51, 3.18], [1.09, 4.94, 8.44], [9.49, 1.92, 5.3], [3.9, 1.5, 8.32], [5.79, 0.07, 2.36], [9.86, 6.12, 6.93], [0.07, 6.03, 2.59], [2.67, 6.42, 9.74], [5.32, 2.38, 10.02], [1.13, 9.4, 0.71], [2.4, 0.0, 4.26], [7.42, 8.9, 1.0], [6.62, 6.6, 1.29], [7.83, 1.86, 7.26], [2.48, 5.06, 1.55], [7.81, 4.45, 6.91], [3.58, 4.31, 4.1], [7.51, 0.72, 0.22], [4.57, 3.94, 1.55], [9.54, 1.43, 8.94], [8.52, 8.59, 3.33], [9.5, 8.16, 8.21], [7.29, 2.73, 5.17], [4.63, 5.3, 6.3], [9.43, 10.32, 7.05], [7.37, 9.27, 8.75], [3.13, 3.31, 6.93], [9.36, 9.69, 10.02], [1.6, 2.38, 8.61], [6.08, 7.16, 5.04], [6.47, 9.56, 4.6], [0.27, 3.82, 1.83], [8.21, 7.08, 9.85], [9.0, 2.26, 1.11], [1.36, 2.87, 5.31], [9.59, 7.76, 1.29], [5.52, 2.56, 3.47], [1.52, 7.49, 7.77], [3.52, 3.88, 9.5], [10.09, 9.98, 4.52], [3.61, 2.01, 4.87], [6.72, 2.69, 1.43], [0.47, 5.81, 0.26], [9.7, 4.45, 4.9]], "Mo": [[7.86, 0.97, 3.2], [1.66, 5.47, 5.9], [7.74, 3.17, 9.35], [2.46, 2.35, 2.62], [5.24, 10.14, 10.34], [8.46, 4.88, 0.87], [1.14, 10.18, 8.7], [5.67, 7.5, 9.45]], "P": [[8.13, 6.13, 5.42], [6.23, 8.63, 6.67], [5.18, 3.33, 5.61], [7.87, 0.41, 5.57], [9.13, 5.18, 8.8], [6.33, 8.06, 2.95], [6.51, 4.69, 2.4], [4.39, 6.11, 0.7], [4.59, 0.21, 4.15], [2.89, 9.21, 7.37], [6.02, 5.51, 8.02], [1.85, 3.25, 0.34], [1.34, 4.35, 3.66], [3.11, 5.37, 7.86], [6.26, 1.04, 8.5], [1.16, 0.27, 2.52], [3.85, 6.82, 5.01], [0.12, 8.52, 6.34], [0.66, 7.8, 9.77], [4.54, 1.65, 1.53], [0.52, 1.45, 6.91]]}}, "density": {"method": "The volume that VASP's r²SCAN gave after the learned potential's quench.", "known_error": "Against 31 measured amorphous metals it was 3% high on average, and its root-mean-square error in a change was 9%.", "g_per_cm3": 8.24}}